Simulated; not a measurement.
{"title": "Later ligand exchange, on amorphous InGaZnO₄ with 6.9 OH per nm²: first BCl₃ binds at O–H and loses Cl as HCl; and in this step the grafted group loses Cl as HCl to another O–H", "sort": "later ligand exchange", "process": "Steps of this sort occur in a precursor's half-cycle of atomic layer deposition. These molecules and this surface are one of many combinations that were calculated for comparison, and need not be a working process.", "equation": "O–H* + O–BCl₂* → (O)₂BCl* + HCl", "notation": "A star marks what is bound to the surface. The atoms before a grafted atom count the surface's hydrogens that its ligands have taken, and it may be bonded to more.", "surface": "amorphous InGaZnO₄ with 6.9 OH per nm², carrying the product of O–H* + BCl₃ → O–BCl₂* + HCl. Its B atom is bonded to one O and one OH of the face's own", "molecules": ["BCl₃, boron trichloride", "HCl, hydrogen chloride"], "series": [{"series": "on several surfaces: first BCl₃ binds at X–H and loses Cl as HCl; and in this step the grafted group loses Cl as HCl to another X–H", "what_changes": "the surface", "here": "amorphous InGaZnO₄ with 6.9 OH per nm²"}, {"series": "on amorphous InGaZnO₄ with 6.9 OH per nm²: first MCl₃ binds at O–H and loses Cl as HCl; and in this step the grafted group loses Cl as HCl to another O–H", "what_changes": "the central atom M", "here": "B"}, {"series": "on amorphous InGaZnO₄ with 6.9 OH per nm²: BCl₃ loses one Cl after another, the first as it arrives from the gas", "what_changes": "the number of ligands already lost", "here": 1}], "method": {"slab": "The slab was cut from a glass that the learned potential PET-MAD-S 1.6 quenched from the melt, and that r²SCAN+rVV10 relaxed to zero stress. Its lower part is held, and carries three split water molecules. That potential placed the water, and annealed the slab, and r²SCAN+rVV10 then chose among several forms. This is one patch of 1.2 nm² of one glass, whose sites differ from each other and from other patches'. For this record DFT relaxed all but the 49 held atoms of the slab's 107 (Ga₁₂In₁₂Zn₁₂BH₁₃O₅₅Cl₂), in a periodic cell of 10.83 by 10.76 Å at 88° (1.16 nm²) that is 27.5 Å high.", "dft": "Plane-wave PAW DFT in our DFT code, with a cutoff of 540 eV (around which the plane waves fade out), the Γ point alone, Gaussian smearing of 0.01 eV and a dipole correction. Each gas is one molecule in a box, at the same cutoff. Structures were converged on r²SCAN+rVV10's own forces, to 0.03 eV/Å unless a doubt says otherwise, by our optimiser, in which a learned potential only chooses the next point. Each energy is then a single point with a search for lower electronic states, magnetic ones included. The values in HSE06-D3(BJ), rev-vdW-DF2, RPBE and ωB97M-V are such single points on r²SCAN+rVV10's structures, and not those methods' own minima or saddles. RPBE has no dispersion term, so can put a state that dispersion binds, as it does a large adsorbed molecule, far too high.", "search": "Paths were searched with the potential PET-MAD (PET-MAD-S 1.6, learned from r²SCAN without spin), with D3(BJ) added. From 18 choices of reacting atoms it relaxed 196 poses with the bonds half made, tried to climb from 36 of them to saddles, and drove the bonds from 52 other starts, and found 4 paths, repeats included. The choices were of these sorts: at an OH bonded to one B and one Zn, with that group's own hydrogen; at an OH bonded to two Zn, with that group's own hydrogen; at an OH bonded to one Ga and one In, with that group's own hydrogen; at an OH bonded to one Ga and one In, with the proton of a neighbour, an OH bonded to one Ga and one In; at an O atom bonded to one Ga, one In and one Zn, with the proton of a neighbour, an OH bonded to one Ga and one In; at an O atom bonded to one Ga, two In and one Zn, with the proton of a neighbour, an OH bonded to one Ga and one In. A second learned potential made 170 further searches for saddles. The path that is given began as the second potential's proposal. 4 of the lowest paths were then tried in DFT. The record gives one that runs downhill from the gas if there is one, and otherwise the lowest, preferring those without side reactions. A lower path, or another reaction altogether, may exist.", "zero_point_terms": "They are harmonic, from the vibrations of 11 atoms at and around the reacting bonds, with all the others held. Each is for r²SCAN+rVV10's own states, and needn't suit a method whose value is between others.", "warnings": "The optimiser's points go through the program's interface for dynamics, which can warn of a trajectory's energy whenever the search jumps to an unrelated structure. A real change of electronic state at a given structure shows against its single point, and is then listed as a doubt."}, "known_errors": ["This sort of step missed our check against measurements. Against 4 measured apparent activation energies, of silanes with silica's OH and of water with Al–CH₃, with zero-point terms added, r²SCAN+rVV10 was off by 0.27 eV on average (31% of their mean size), and too low in 2. On the same structures the error was 0.26 eV (30%) in HSE06-D3(BJ), 0.28 eV (33%) in rev-vdW-DF2, 0.48 eV (56%) in RPBE. Of 5 differences over 0.3 eV between those cases, r²SCAN+rVV10 had the right sign in 3, and was off by 0.45 eV (55%) on average. One reference was measured in supercritical CO₂, and one is our slope through two measured rates. No barrier of a metal precursor, or on a nitride, was checked. As a rough test of energies, one molecule's ligand exchanges in r²SCAN+rVV10 released this share of a whole cycle's measured heat, which includes the film's condensation: 72% for Al₂O₃.", "In 97 random steps of this kind, searched with one potential, a second search with twice the tries found a path more than 0.1 eV lower, or one with no barrier, in 16, where barriers averaged 0.9 eV. Three slower ones hadn't ended, and neither search can find a mechanism that wasn't among its routes.", "On our structures, mostly of non-metals, VASP's single points repeated 133 of r²SCAN+rVV10's barriers to 0.008 eV on average (1% of their mean size), and 159 reaction energies to 0.012 eV (1%). A finer k-mesh moved such values by under 0.01 eV on average (under 1%), and by 0.17 eV at most.", "Energies are electronic ones, extrapolated to no smearing, with no zero-point, thermal or entropy terms and no spin–orbit coupling. They hold for this slab and coverage, and the slab's size wasn't varied for this case."], "doubts": ["Some of these results are doubtful; see the notes after them."], "reacting_bonds": {"site_and_mechanism": "at an OH bonded to one B and one Zn, with that group's own hydrogen", "bonds_to_form": ["H95–Cl107"], "bonds_to_break": ["O94–H95"], "bonds_free_to_break_or_stay": ["Zn73–Cl107", "B105–Cl107"]}, "outcome": "No saddle was found. The path rose to a shallow minimum 0.97 eV above its start. So as far as it was followed, the step needs only the rise to the products apart. The rest of the way to the gas wasn't calculated.", "values": [{"quantity": "rise with no saddle", "definition": "The energy of the products apart less that of the path's start. r²SCAN+rVV10 found no saddle on the way. The other methods didn't test for one.", "eV": {"r²SCAN+rVV10": 1.51, "HSE06-D3(BJ)": 1.53, "rev-vdW-DF2": 1.26, "RPBE": 0.8, "ωB97M-V": 1.44}, "agreement": "The slab's 4 methods with dispersion span 0.27 eV, or 18% of r²SCAN+rVV10's value.", "zero_point_term_to_add_eV": {"r²SCAN+rVV10": -0.16}}, {"quantity": "reaction energy"}, {"quantity": "reaction energy before anything leaves"}, {"quantity": "desorption energy of what leaves", "definition": "The energy of the products apart less that of the path's end. It includes the surface's relaxation afterwards, and no barrier to it was searched for.", "eV": {"r²SCAN+rVV10": 0.54, "HSE06-D3(BJ)": 0.49, "rev-vdW-DF2": 0.46, "RPBE": 0.05, "ωB97M-V": 0.42}, "agreement": "The slab's 4 methods with dispersion agree on the sign, and span 0.12 eV, or 22% of r²SCAN+rVV10's value. RPBE, without dispersion, has the same sign as r²SCAN+rVV10.", "zero_point_term_to_add_eV": {"r²SCAN+rVV10": -0.04}}], "notes": ["A separate search over sites and conformers found no product of this equation alone that lies more than 0.05 eV below this path's."], "states": {"about": "All of these are r²SCAN+rVV10's, unless a key names another method. An atom's number is its place in the cell, and a bonded neighbour is any atom within about 1.3 times the sum of the covalent radii, which at a saddle can be a mere contact. Energies count from the surface before the step, with any arriving gas far away. Stiff vibrations are the harmonic ones above 1300 cm⁻¹, of the atoms around the reacting bonds alone. A slab's gap and edges are those of the whole thin slab at its k-points, surface states and underside included, so they aren't the material's own. Where a molecule has no bound empty level, its LUMO is a state of its box. The dipole is the whole cell's, and is positive where its positive end is on top.", "in_order": [{"state": "the surface before the step", "is": "a minimum", "energy_eV": 0.0, "lengths_Å": {"H95–Cl107": 2.96, "O94–H95": 0.96, "Zn73–Cl107": 2.36, "B105–Cl107": 2.06}, "stiff_vibrations_per_cm": [3822], "bonded_neighbours_Å": {"Zn73": "O69 1.91, O80 1.96, O67 2.08, Cl107 2.36", "O94": "H95 0.96, B105 1.47, Zn62 2.01", "H95": "O94 0.96", "B105": "O100 1.37, O94 1.47, Cl106 1.85, Cl107 2.06", "Cl107": "B105 2.06, Zn73 2.36"}, "bader_charges_e": {"Zn73": 1.29, "O94": -1.39, "H95": 0.61, "B105": 2.27, "Cl107": -0.63}, "gap_eV": {"r²SCAN+rVV10": 1.91, "HSE06-D3(BJ)": 3.04}, "band_edges_from_the_vacuum_eV": {"r²SCAN+rVV10": {"highest_filled": -6.63, "lowest_empty": -4.72}, "HSE06-D3(BJ)": {"highest_filled": -7.46, "lowest_empty": -4.42}}, "dipole_e_Å": -0.83}, {"state": "the path's start", "is": "a minimum", "energy_eV": -0.93, "lengths_Å": {"H95–Cl107": 2.89, "O94–H95": 0.96, "Zn73–Cl107": 2.41, "B105–Cl107": 3.98}, "stiff_vibrations_per_cm": [1511, 3776], "bonded_neighbours_Å": {"Zn73": "O69 1.85, O80 1.88, O67 2.12, Cl107 2.41", "O94": "H95 0.96, B105 1.40, Zn75 2.28", "H95": "O94 0.96", "B105": "O100 1.31, O94 1.40, Cl106 1.79", "Cl107": "Zn62 2.28, Zn73 2.41"}, "bader_charges_e": {"Zn73": 1.26, "O94": -1.42, "H95": 0.6, "B105": 2.33, "Cl107": -0.64}, "gap_eV": {"r²SCAN+rVV10": 2.21, "HSE06-D3(BJ)": 3.35}, "dipole_e_Å": -0.87, "other_bonds_since_the_reactants": "Ga58–O67, Zn62–Cl107 and Zn75–O94 formed, and Zn62–O94 and Zn75–O100 parted"}, {"state": "the path's end", "is": "a minimum", "energy_eV": 0.04, "lengths_Å": {"H95–Cl107": 1.38, "O94–H95": 1.47, "Zn73–Cl107": 3.61, "B105–Cl107": 3.83}, "stiff_vibrations_per_cm": [1341, 1704], "bonded_neighbours_Å": {"Zn73": "O69 1.88, O80 1.93, O67 2.07, O94 2.08", "O94": "B105 1.38, Zn62 2.08, Zn73 2.08", "H95": "Cl107 1.38", "B105": "O100 1.34, O94 1.38, Cl106 1.81", "Cl107": "H95 1.38"}, "bader_charges_e": {"Zn73": 1.32, "O94": -1.47, "H95": 0.46, "B105": 2.33, "Cl107": -0.54}, "gap_eV": {"r²SCAN+rVV10": 2.0, "HSE06-D3(BJ)": 3.15}, "dipole_e_Å": -0.95, "other_bonds_since_the_reactants": "Zn73–O94 formed"}, {"state": "the surface after the step", "is": "a minimum", "stiff_vibrations_per_cm": [1367], "bonded_neighbours_Å": {"Zn73": "O69 1.89, O80 1.97, O94 1.99, O67 2.07", "O94": "B105 1.36, Zn73 1.99, Zn62 2.03", "B105": "O100 1.35, O94 1.36, Cl106 1.83"}, "bader_charges_e": {"Zn73": 1.33, "O94": -1.49, "B105": 2.33}, "gap_eV": {"r²SCAN+rVV10": 1.96, "HSE06-D3(BJ)": 3.1}, "band_edges_from_the_vacuum_eV": {"r²SCAN+rVV10": {"highest_filled": -6.61, "lowest_empty": -4.65}, "HSE06-D3(BJ)": {"highest_filled": -7.44, "lowest_empty": -4.35}}, "dipole_e_Å": -0.79, "other_bonds_since_the_reactants": "Zn73–O94 formed"}, {"state": "the leaving gas", "is": "a molecule of HCl", "lengths_Å": {"H95–Cl107": 1.28}, "stiff_vibrations_per_cm": [2970], "bonded_neighbours_Å": {"H95": "Cl107 1.28", "Cl107": "H95 1.28"}, "bader_charges_e": {"H95": 0.29, "Cl107": -0.29}, "homo_lumo_gap_eV": {"r²SCAN+rVV10": 7.77, "HSE06-D3(BJ)": 8.29}}]}, "structures": {"about": "Positions in Å of the reacting groups and the atoms that hold them, with the vacuum along +z. The slab is periodic in its plane, so two bonded atoms may be printed a cell apart. The minima and saddles are r²SCAN+rVV10's.", "the path's start": "Zn62 9.40 11.08 15.77; O67 8.18 7.84 15.19; O69 10.07 6.71 16.87; Zn73 10.06 8.36 16.04; Zn75 12.66 10.22 15.14; O80 10.70 9.66 14.84; O94 12.35 10.44 17.38; H95 12.09 9.62 17.83; O100 13.17 12.59 17.98; B105 12.86 11.36 18.30; Cl106 13.08 10.72 19.97; Cl107 9.22 9.88 17.71", "the path's end": "Zn62 9.50 11.03 15.60; O67 8.35 8.03 15.77; O69 10.36 6.71 16.97; Zn73 10.30 8.46 16.29; Zn75 12.72 10.25 15.11; O80 10.79 9.60 14.81; O94 10.21 10.24 17.38; H95 9.13 9.87 18.30; O100 12.27 11.42 17.02; B105 11.15 11.20 17.71; Cl106 10.72 12.29 19.08; Cl107 8.06 9.31 18.99"}, "notes_on_the_results": {"doubts": ["The path starts where B105–Cl107 parted already. No path up to there was converged, so a higher saddle may come first."]}, "run_times": ["search for the lowest product with the learned potential PET-MAD and D3(BJ), 2 runs (107 to 109 atoms): 419 to 720 s each on 16 vCPUs (AMD EPYC).", "first guesses at the step's saddles with the learned potential PET-MAD and D3(BJ), 2 runs (107 to 109 atoms): 372 to 827 s each on 16 vCPUs (AMD EPYC).", "relaxations with a learned potential, and not DFT, 2 runs (105 to 107 atoms): 13 to 43 s each on one shared H100.", "checks of the proposed structures with the learned potential PET-MAD and D3(BJ), 3 runs (107 to 109 atoms): 30 to 133 s each on 8 vCPUs (AMD EPYC, Intel Xeon).", "r²SCAN+rVV10 relaxation in our DFT code, with the learned potential PET-MAD choosing the steps, 10 runs (105 to 107 atoms): 49 to 121 s each on 16 vCPUs (AMD EPYC, Intel Xeon).", "r²SCAN+rVV10 single point in our DFT code, with a search for lower electronic states, 14 runs (105 to 107 atoms): 47 to 171 s each on 16 vCPUs (AMD EPYC, Intel Xeon, Intel Xeon 6975P-C).", "r²SCAN+rVV10 relaxation of a molecule in our DFT code, with the learned potential PET-MAD choosing the steps, 2 runs (2 to 4 atoms): 16 to 43 s each on 8 vCPUs (AMD EPYC, Intel Xeon).", "r²SCAN+rVV10 single point of a molecule in our DFT code, with a search for lower electronic states, 2 runs (2 to 4 atoms): 18 to 61 s each on 8 vCPUs (AMD EPYC, Intel Xeon).", "search for the step's paths with the learned potential PET-MAD and D3(BJ) (107 atoms): 14,846 s on 16 vCPUs (AMD EPYC).", "searches for saddles and their ends with a learned potential, and not DFT, 3 runs (107 atoms): 39 to 940 s each on one shared H100.", "turning groups about their bonds, with no energies: 3 s on 4 vCPUs (AMD EPYC).", "r²SCAN+rVV10 search for saddles and their ends in our DFT code, with the learned potential PET-MAD choosing the steps (107 atoms): 1,763 s on 16 vCPUs (Intel Xeon).", "rev-vdW-DF2 single point of a molecule in our DFT code, with a search for lower electronic states (2 atoms): 13 s on 8 vCPUs (Intel Xeon).", "RPBE single point of a molecule in our DFT code, with a search for lower electronic states (2 atoms): 5 s on 8 vCPUs (Intel Xeon).", "HSE06-D3(BJ) single point of a molecule in our DFT code, with a search for lower electronic states (2 atoms): 12 s on 8 vCPUs (Intel Xeon).", "ωB97M-V single point of a molecule in our DFT code, with a search for lower electronic states (2 atoms): 39 s on 8 vCPUs (Intel Xeon).", "rev-vdW-DF2 single point in our DFT code, with a search for lower electronic states (107 atoms): 61 s on 16 vCPUs (Intel Xeon).", "RPBE single point in our DFT code, with a search for lower electronic states (107 atoms): 33 s on 16 vCPUs (AMD EPYC).", "HSE06-D3(BJ) single point in our DFT code, with a search for lower electronic states (107 atoms): 20 s on one H100.", "ωB97M-V single point in our DFT code, with a search for lower electronic states (107 atoms): 30 s on one H100.", "rev-vdW-DF2 single points on 3 structures in our DFT code, with a search for lower electronic states (107 atoms): 280 s on 16 vCPUs (Intel Xeon).", "RPBE single points on 3 structures in our DFT code, with a search for lower electronic states (107 atoms): 689 s on 16 vCPUs (Intel Xeon).", "HSE06-D3(BJ) single points on 3 structures in our DFT code, with a search for lower electronic states (107 atoms): 60 s on one H100.", "ωB97M-V single points on 3 structures in our DFT code, with a search for lower electronic states (107 atoms): 116 s on one H100.", "r²SCAN+rVV10 force constants by finite differences in our DFT code, 4 runs (105 to 107 atoms): 527 to 1,027 s each on 16 vCPUs (AMD EPYC, Intel Xeon).", "r²SCAN+rVV10 force constants by finite differences in our DFT code (2 atoms): 31 s on 8 vCPUs (Intel Xeon)."]}